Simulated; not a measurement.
{"formula": "Ba3La4O9", "space_group": "R3", "property": "Pockels effect", "method": {"name": "r²SCAN perturbation theory for χ⁽²⁾, the Raman tensors, the Born charges and the vibrations at Γ, in a clamped cell at 0 K and at low optical frequency", "program": "The DFT code, with our own scripts for combining those by Veithen, Gonze and Ghosez's formula", "known_error": "In our tests on ten bulk crystals with gaps over 1.5 eV in r²SCAN, a main entry was typically 16% from the measured one and 0.6 to 1.3 times it, but three or four times off against films of AlN and GaN, and other entries were rougher."}, "notes": ["r is in Voigt's notation, with x along a and z along c. Symmetry gives the entries that aren't listed, and all change sign in the inverted crystal.", "Each largest value is over all polarisations of the light and directions of the field. The field's sense, which isn't given, is the one that makes r positive, and its parts' signs follow that.", "A field E changes the refractive index n by −n³rE/2.", "The remaining notes are on the crystal's structure and ground state.", "The gap in r²SCAN is typically 20 to 30% too narrow, by our tests."], "values": {"largest_r_pm_per_V": 3.98, "largest_n3r_pm_per_V": 31.6, "largest_n3r_over_the_permittivity_along_the_field_pm_per_V": 1.2, "of_the_largest_r": {"light_polarised": "at θ = 83° from z and φ = 48° from x", "field": "at θ = 78° from z and φ = 63° from x", "electrons_part_pm_per_V": 0.64, "ions_part_pm_per_V": 3.35, "clamped_permittivity_along_the_field": 26.5, "vibrations_that_give_most": [{"frequency_cm-1": 99, "part_pm_per_V": 1.24, "kinetic_energy": "35% on La, 34% on O and 32% on Ba"}, {"frequency_cm-1": 60, "part_pm_per_V": 1.1, "kinetic_energy": "46% on O, 34% on Ba and 19% on La"}, {"frequency_cm-1": 253, "part_pm_per_V": 0.69, "kinetic_energy": "91% on O"}]}, "r_pm_per_V": {"r11": 3.61, "r33": -2.7, "r22": 1.35, "r13": -0.83, "r51": -0.4, "r41": 0.1}, "electrons_parts_pm_per_V": {"r11": 0.69, "r33": -0.17, "r22": 0.07, "r13": 0.03, "r51": 0.03, "r41": 0.0}, "ions_parts_pm_per_V": {"r11": 2.91, "r33": -2.53, "r22": 1.28, "r13": -0.86, "r51": -0.42, "r41": 0.1}, "refractive_indices_for_light_polarised": {"across c": 1.995, "along c": 1.983}}, "structure": {"cell": {"a": 6.364, "c": 27.08}, "sites": [["Ba", "3a", 0, 0, 0], ["Ba", "3a", 0, 0, 0.1722], ["Ba", "3a", 0, 0, 0.5729], ["La", "3a", 0, 0, 0.305], ["La", "3a", 0, 0, 0.4324], ["La", "3a", 0, 0, 0.7401], ["La", "3a", 0, 0, 0.8691], ["O", "9b", 0.0183, 0.6154, 0.0333], ["O", "9b", 0.0732, 0.3376, 0.92], ["O", "9b", 0.0776, 0.7357, 0.4791]], "relaxed_in": "r²SCAN", "starting_structure": "a calculated one from the Alexandria database"}, "ground_state": {"method": "r²SCAN", "program": "dft", "energy_above_hull_meV_per_atom": 55, "magnetic_order": "none"}, "notes_on_the_results": {"notes": ["The electrons' response keeps r²SCAN's own gap, which is about 3.3 eV on its k-mesh, though a mesh can miss the band edges. The cell is clamped, as above its acoustic resonances, so the part that a piezoelectric strain adds is left out.", "The product n³r is largest for about the same light and field as r.", "The ratio of n³r to the clamped permittivity along the field is largest for about the same light and field as r."]}, "run_times": {"this_property": ["r²SCAN DFPT Raman tensors and χ⁽²⁾ with their ground state (16 atoms, 3×3×3 k-mesh, 4×4×4 k-mesh for the density and further k-points of its own for the field's response): 82 s on 16 vCPUs (AMD EPYC).", "r²SCAN DFPT Γ-point phonons, permittivity and Born charges with their ground state (16 atoms, 32 k-points, further k-points of its own for the field's response): 40 s on 16 vCPUs (AMD EPYC).", "Together these used 33 vCPU-minutes."]}}